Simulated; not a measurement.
{"formula": "YNiSb", "space_group": "P6_3/mmc", "property": "optical response and colour of a metal", "method": {"name": "r²SCAN", "program": "dft", "known_error": "In our tests on 21 metals, its reflectance near 633 nm missed the measured one by 4 percentage points in the median, but by 19 to 28 in copper, TiN and AuAl₂, and in an earlier test by 38 in VN."}, "notes": ["The spectrum is that of independent particles, without local fields or spin–orbit coupling. The free electrons' damping isn't calculated, but taken as 0.1 eV. The transitions between bands are smeared by 0.1 eV, and their lifetimes, which would smooth peaks and dips, are left out.", "A reflectance is a flat surface's at normal incidence, and the colour is that of its mirror reflection in daylight. They and ε are means over polarisations. The film is free-standing and has that mean ε, and the sunlight is AM1.5G. The sphere is far smaller than the wavelength, and a value for a range is a mean over photon energy. The dip is the lowest clear local minimum from 390 to 750 nm, and its place is only rough.", "The lowest plasmon is taken as the first energy at which ε₁ rises through zero with an ε₂ under 2, or under 5 if that zero is sharp. The strongest peak of energy loss can lie far higher. Over 8 eV ε₁ often grazes zero, so the plasmon can be many eV wide, and another zero could have counted. Its energy hasn't been tested against measurement."], "structure": {"cell": {"a": 4.293, "c": 7.922}, "sites": [["Y", "2a", 0, 0, 0], ["Ni", "2c", "1/3", "2/3", 0.25], ["Sb", "2d", "1/3", "2/3", 0.75]], "relaxed_in": "r²SCAN", "starting_structure": "a calculated one from the Open Quantum Materials Database"}, "values": {"unscreened_plasma_energy_of_free_electrons_eV": 2.86, "least_unscreened_plasma_energy_over_polarisations_eV": 2.54, "polarisation_of_plasmon_and_onset": "across c", "lowest_plasmon_eV": 15.75, "interband_onset_eV": null, "reflectance_percent": {"450 nm": 33, "550 nm": 43, "633 nm": 48, "650 nm": 49}, "permittivity_at_633_nm": {"ε1": 0.12, "ε2": 14}, "dip_in_reflectance": {"wavelength_nm": 410, "reflectance_percent": 31}, "interband_ε2": {"0.5 eV": 36, "0.75 eV": 28, "1 eV": 18, "1.25 eV": 15, "1.5 eV": 20, "2 eV": 13, "3 eV": 7.9, "5 eV": 7.7}, "colour_CIELAB": {"L*": 71, "a*": 1, "b*": 11, "C*": 11}, "sunlight_absorbed_by_an_opaque_piece_percent": 54, "daylight_through_a_10_nm_film_percent": 39, "width_of_hyperbolic_range_eV": 0.04, "absorption_of_a_small_sphere_in_water_um2_per_um3": {"400 to 700 nm": 18, "700 to 1350 nm": 6.0}, "mean_interband_ε2_from_800_to_2500_nm": 22}, "ground_state": {"method": "r²SCAN", "program": "dft", "energy_above_hull_meV_per_atom": 91, "magnetic_order": "none"}, "notes_on_the_results": {"notes": ["The free electrons' plasma energy is 2.86 eV (3.0 across c and 2.5 along c). The plasmon is given for light polarised across c, where the crystal conducts best. That polarisation's ε₁ first rises through zero at 0.57 eV, but with an ε₂ of 27 that is too damped to count as a plasmon. The lowest zero that is sharp, or has little loss, is the plasmon at 15.75 eV.", "Up to 8 eV, the mean ε₂ of the transitions between bands has local peaks of 37 at 0.6 eV, 25 at 1.6 eV, 12 at 3.6 eV and 9.7 at 5.8 eV. For light polarised across c, the ε₂ of the transitions between bands is already over 1 at 0.3 eV, the lowest energy that is looked at, so no onset is given. A clear window, in which it stays under 1 just above the plasmon, is looked for only where the plasmon lies under 5 eV.", "At 633 nm, by axis, ε is −0.96 + 12i across c and 2.3 + 18i along c. Depending on the polarisation, it reflects 47% across c and 50% along c, a contrast of 3 points.", "Between 0.5 and 5 eV, a small sphere of it in water absorbs with its most prominent peak at 2.48 eV, where its cross-section for each volume is 23 μm² per μm³ and ε is −1.6 + 7.3i for the polarisation that absorbs most. By 5 eV that cross-section has risen further, to 46. The sphere's plasmon needs ε₁ near −3.5 and a small ε₂.", "From 2.03 eV to 2.68 eV, ε₁ is negative for one polarisation and positive for another, and that is the widest of several such stretches. But to count as hyperbolic it has to be larger in size than ε₂ in both, and no such range is 0.05 eV wide. Within that stretch it comes nearest at 2.35 eV, where ε is 3.5 + 9.3i across c and −3.4 + 9.0i along c.", "The remaining notes are on the crystal's structure and ground state.", "The crystal lies 91 meV per atom above another structure of this formula, a measured one (COD 1523479) in space group F-43m."]}, "run_times": {"this_property": ["r²SCAN single point with independent-particle optics (6 atoms, 600 k-points, 102 bands, k·p interpolation between the k-points): 86 s on 4 vCPUs (Intel Xeon)."]}}